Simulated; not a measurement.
{"formula": "Fe3Rh4Zn", "space_group": "R-3m", "property": "relaxed structure and formation energy", "method": {"name": "r²SCAN", "program": "dft", "known_error": "On magnetic metals in our tests, it missed measured formation enthalpies by 0.08 eV per atom and volumes by 2% on average."}, "notes": ["A learned potential took the relaxation's first steps, and DFT finished it. No distortion of lower symmetry was looked for, except any that an order of spins or orbitals brings, so the crystal may be unstable against one.", "The hull is built from a list of measured and predicted phases of these elements, in the same method. Most of those were relaxed by a learned potential and then loosely by DFT, which in a few left the potential's cell as it was.", "In our tests the cohesive energies of 22 transition metals missed by 0.4 eV per atom on average, and a compound carries its elements' errors in proportion.", "The states at the Fermi level are averaged over about 0.1 eV.", "A label such as Fe1 counts that element's sites, in the structure's order.", "The formation energy is relative to ferromagnetic bcc Fe, fcc Rh and hcp Zn.", "Our list of phases has no other structure of this formula, so none was compared.", "r²SCAN puts the magnetic metals Cr, Fe and Co too low in energy beside many of their compounds, so one that has been made can seem unstable, most of all where that element is among its competing phases. In our tests, the formation energies of CoSb, Co₂P, Zr₂Co, HfCo₂, FeGe, FeSi and Cr₃Si lay about 0.1 to 0.2 eV per atom above measured ones, but those of Pt's alloys with Cr or Fe (CrPt₃, FePt, FePt₃ and Fe₃Pt) lay about as far below.", "The calculation leaves out spin–orbit coupling, which is strong on Rh, and can change or remove the moments, and with them the order and any gap.", "r²SCAN can give a metal moments that are too large, or that the real one lacks, and can choose the wrong order."], "values": {"formation_energy_eV_per_atom": -0.339, "energy_above_hull_meV_per_atom": 0, "cohesive_energy_eV_per_atom": 4.99, "band_gap_eV": 0.0, "states_at_fermi_level_per_eV_per_atom": 0.31, "unenhanced_sommerfeld_coefficient_mJ_per_K2_per_mol_of_atoms": 0.73, "density_g_per_cm3": 9.99, "volume_Å3_per_atom": 13.39, "magnetic_order": "ferromagnetic", "kind_of_order_is_decided_in_this_method": true, "net_moment_μB_per_formula_unit": 13.73, "dimensions_of_bonding": 3, "is_polar": false, "nearest_neighbours_Å": {"Fe–Rh": 2.55, "Rh–Zn": 2.6}, "neighbours": {"Fe1": "8 Rh (2 at 2.55 and 6 at 2.58 Å) and 6 Fe at 3.02 Å", "Fe2": "8 Rh at 2.56 to 2.62 Å, 3 Zn at 2.97 Å and 3 Fe at 3.02 Å", "Rh1": "5 Fe (1 at 2.55, 3 at 2.56 and 1 at 2.60 Å), 3 Zn at 2.60 Å and 6 Rh (3 at 2.99 and 3 at 3.04 Å)", "Rh2": "7 Fe (3 at 2.58, 1 at 2.59 and 3 at 2.62 Å), 1 Zn at 2.64 Å and 6 Rh (3 at 2.94 and 3 at 2.99 Å)", "Zn": "8 Rh (6 at 2.60 and 2 at 2.64 Å) and 6 Fe at 2.97 Å"}, "lowest_mixture_of_other_formulas": [{"formula": "Fe5Rh6Zn", "space_group": "Immm", "share_of_atoms": 0.75, "formation_energy_eV_per_atom": -0.302, "structure_is_from": "Alexandria"}, {"formula": "FeRh2Zn", "space_group": "Fm-3m", "share_of_atoms": 0.25, "formation_energy_eV_per_atom": -0.398, "structure_is_from": "the Materials Project"}], "energy_above_that_mixture_meV_per_atom": -13}, "structure": {"cell": {"a": 4.228, "c": 20.768}, "sites": [["Fe", "3a", 0, 0, 0], ["Fe", "6c", 0, 0, 0.2481], ["Rh", "6c", 0, 0, 0.123], ["Rh", "6c", 0, 0, 0.3729], ["Zn", "3b", 0, 0, 0.5]], "relaxed_in": "r²SCAN", "before_relaxation": {"source": "a guess, made by putting other elements into another crystal's structure, and relaxing or resizing it with learned potentials", "space_group": "R-3m", "cell": {"a": 4.226, "c": 20.734}, "sites": [["Fe", "3a", 0, 0, 0], ["Fe", "6c", 0, 0, 0.2488], ["Rh", "6c", 0, 0, 0.1234], ["Rh", "6c", 0, 0, 0.3734], ["Zn", "3b", 0, 0, 0.5]]}}, "notes_on_the_results": {"notes": ["The relaxed crystal is itself among the listed phases, one built by analogy with a form of Sc₃Rh₄Zn."]}, "run_times": {"relaxation_and_ground_state": ["The learned potential PET-OMat, first guess at the structure, which DFT may not use (8 atoms): 8 s on 4 vCPUs (Intel Xeon).", "r²SCAN single point, 9 runs (8 atoms): from 13 s (500 k-points, light settings) to 62 s (864 k-points, spin-polarised) on 4 vCPUs, summing to 5.8 min.", "r²SCAN single point, 8 runs (spin-polarised, light settings): from 15 s (16 atoms, 256 k-points) to 90 s (32 atoms, 128 k-points) on 16 vCPUs, summing to 4.2 min.", "r²SCAN relaxation, 3 runs (spin-polarised, 5 steps): from 59 s (8 atoms, 392 k-points) to 2.6 min (16 atoms, 200 k-points) on 16 vCPUs (AMD EPYC), summing to 4.6 min.", "r²SCAN single point with band energies, 3 runs (8 atoms, 864 k-points, spin-polarised): from 34 s (bands at 213 k-points) to 47 s (bands at 8 k-points) on 16 vCPUs, summing to 1.9 min.", "Together these used 3.3 vCPU-hours."]}}